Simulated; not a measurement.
{"conductor": "TaN (WC type)", "boundary": "Σ7 (41-50) twin boundary", "disorientation_deg": 21.8, "series": ["The resistance of grain boundaries in TaN (WC type): twins by 180° on planes through [0001]", "The resistance of grain boundaries in TaN (WC type): twins by 180° about the boundary's normal", "The resistance of the Σ7 (41-50) twin boundary in WC type conductors"], "method": "Landauer transmission at zero bias between two semi-infinite perfect crystals, from plane-wave PAW DFT in our DFT code, in r²SCAN, PBEsol and LAK (the meta-GGA of Lebeda, Aschebrock and Kümmel), all on one structure. The junction's potential comes from a slab of 268 atoms, with about 25 Å or more of each crystal, k-points that span 57 Å or more, Fermi–Dirac occupations at 300 K and no search for lower electronic states. Each crystal's potential comes from a bulk run of its own. The plane waves fade out smoothly around 510 eV in r²SCAN, 480 eV in PBEsol and 570 eV in LAK. The conductance per area, G, is averaged over the electrons' energies at 300 K, with the atoms at rest, and is summed over 560 inequivalent k-points in r²SCAN, which the program refined. With G₁ and G₂ the perfect crystals' ballistic conductances, the specific resistance is 1/G − (1/G₁ + 1/G₂)/2, a formula that takes the arriving electrons' directions to be randomised. 1 fΩ m² is 10⁻¹⁵ Ω m². In r²SCAN, PBEsol and LAK we left out the program's second self-consistent run, at 300 K and on refined k-points.", "structure_found_by": "The clean boundary is flat, ordered and at 0 K. 4,540 trials on interatomic potentials, ranked by the learned potential PET-MAD, proposed its forms, at the crystal's own composition. r²SCAN relaxed the best in a periodic bicrystal, whose boundaries are about 12 Å apart, and this is the lowest that ended soundly, or the simplest that ties with it. It was then set between two perfect crystals at r²SCAN's lattice, which were held at the offset of that bicrystal's grains, and r²SCAN relaxed the 25 Å between them again, in a slab with about 7 Å or more of each.", "tests": "On 15 ordered grain boundaries in 11 conductors, 25 Å of each crystal in the slab changed the resistance by at most 0.5%. Relaxing a region about 10 Å thicker around each of those boundaries changed its resistance by at most 2%. As a second code, SIESTA with TBtrans repeated 200 of our smaller ordered boundaries in PBEsol, on the same structures and by the same formula. Of those, 95 had a guest, and 183 were drawn at random. It gave no result on 2 more. Our DFT code's whole resistance differed from SIESTA's by a median 1.3%, and by at most 20%.", "lab_check": "We found no usable measurement of the resistance of a boundary or fault in such a compound. On elemental metals' clean boundaries this method missed its lab check, as in earlier studies, since real polycrystals resisted up to several times as much.", "doubts": ["Some of these results are doubtful; see the notes after them."], "results": {"r²SCAN": {"specific_resistance_fOhm_m2": 118, "conductance_per_fOhm_m2": 0.006829, "perfect_crystal's_ballistic_conductance_per_fOhm_m2": 0.0348, "percent_of_channels_reflected": 80.4, "program's_estimate_of_the_k_sum's_error_in_the_conductance_percent": 1.0}, "PBEsol": {"specific_resistance_fOhm_m2": 94.0, "conductance_per_fOhm_m2": 0.008618, "perfect_crystal's_ballistic_conductance_per_fOhm_m2": 0.0453, "percent_of_channels_reflected": 81.0, "program's_estimate_of_the_k_sum's_error_in_the_conductance_percent": 1.0}, "LAK": {"specific_resistance_fOhm_m2": 162, "conductance_per_fOhm_m2": 0.005091, "perfect_crystal's_ballistic_conductance_per_fOhm_m2": 0.0289, "percent_of_channels_reflected": 82.4, "program's_estimate_of_the_k_sum's_error_in_the_conductance_percent": 1.0}, "PBEsol+SOC": {"no_result": "It ran out of memory."}}, "range_across_methods_as_percent_of_their_mean": 54.5, "resistivity_that_one_such_boundary_across_a_line_every_10_nm_would_add_uOhm_cm": {"r²SCAN": 1180, "PBEsol": 940, "LAK": 1620}, "copper_calculated_likewise": {"boundary": "Σ5 (210)[001] symmetric tilt boundary", "specific_resistance_fOhm_m2": {"r²SCAN": 0.142, "PBEsol": 0.14, "LAK": 0.146}, "this_boundary's_over_that": {"r²SCAN": 830, "PBEsol": 670, "LAK": 1100}}, "the_boundary": {"about": "In r²SCAN, for the clean boundary in the periodic bicrystal. A bond joins unlike atoms within 2.78 Å. An atom is disturbed if its neighbours lie, as a root mean square, over a tenth of the shortest bond from their places in either grain.", "lattice_constants_A": [2.937, 2.937, 2.885], "energy_J_m2": 2.316, "excess_volume_A3_per_A2": 0.27, "repeat's_area_A2": 38.8, "the_boundary's_plane_is": "no mirror or glide plane", "disturbed_atoms_per_nm2": 61.8, "net_bonds_missing_per_nm2": 15.5, "shortest_distances_A": {"bicrystal": {"N–N": 2.6, "N–Ta": 2.01, "Ta–Ta": 2.76}, "bulk": {"N–N": 2.88, "N–Ta": 2.23, "Ta–Ta": 2.88}}}, "its_electrons": {"method": "r²SCAN", "percent_reflected_at_0.15_eV_below_the_Fermi_level_at_it_and_0.15_eV_above": [61, 83, 92], "least_and_most_Bader_charge_e": {"between_the_crystals": {"N": [-1.71, -1.61], "Ta": [1.12, 2.06]}, "in_the_lower_crystal": {"N": -1.66, "Ta": 1.66}}}, "structure": {"repeat_in_the_plane_A": [[2.8847, 0.0, 0.0], [0.0, 13.4568, 0.0]], "lower_crystal": {"fills_the_heights_below_A": 0.054, "vectors_A": [[2.8847, 0.0, 0.0], [0.0, 13.4568, 0.0], [0.0, -2.8836, 0.5549]], "atoms_A": [["Ta", -0.721, 8.401, 4.771], ["N", 0.721, 8.721, 6.436]]}, "atoms_between_A": [["N", 0.721, 0.063, 0.337], ["Ta", 2.164, 4.556, 0.324], ["N", 0.721, 10.644, 0.896], ["Ta", 2.164, 1.666, 0.884], ["N", 0.721, 7.77, 1.444], ["Ta", 2.164, 12.24, 1.451], ["N", 0.721, 4.88, 1.987], ["Ta", 2.164, 9.37, 2.006], ["N", 0.721, 1.981, 2.548], ["Ta", 2.164, 6.489, 2.541], ["N", 0.721, 12.554, 3.129], ["Ta", 2.164, 3.59, 3.085], ["N", 0.721, 9.696, 3.688], ["Ta", 2.164, 0.695, 3.667], ["N", 0.721, 6.822, 4.204], ["Ta", 2.164, 11.284, 4.259], ["N", 0.721, 3.909, 4.736], ["Ta", 2.164, 8.425, 4.785], ["N", 0.721, 1.01, 5.331], ["Ta", 2.164, 5.525, 5.28], ["N", 0.721, 11.591, 5.956], ["Ta", 2.164, 2.616, 5.842], ["N", 0.721, 8.758, 6.471], ["Ta", 2.164, 13.191, 6.479], ["N", 0.721, 5.847, 6.921], ["Ta", 2.164, 10.336, 7.113], ["N", 0.721, 2.939, 7.486], ["Ta", 2.164, 7.463, 7.505], ["Ta", 2.164, 4.53, 7.989], ["N", 0.721, 0.079, 8.138], ["Ta", 2.164, 1.7, 8.624], ["N", 0.721, 10.654, 8.89], ["N", 0.721, 7.796, 9.204], ["Ta", 2.164, 12.3, 9.358], ["N", 0.721, 4.824, 9.606], ["Ta", 2.164, 9.287, 10.004], ["Ta", 2.164, 6.401, 10.086], ["N", 0.721, 2.113, 10.301], ["N", 0.721, 12.774, 10.847], ["Ta", 2.164, 3.698, 10.916], ["Ta", 2.164, 0.856, 11.366], ["N", 2.164, 7.714, 11.758], ["N", 2.164, 10.454, 12.155], ["Ta", 0.721, 6.141, 12.45], ["Ta", 0.721, 8.991, 12.737], ["N", 2.164, 2.44, 12.878], ["N", 2.164, 13.309, 13.131], ["Ta", 0.721, 11.779, 13.196], ["Ta", 0.721, 1.207, 13.896], ["N", 2.164, 5.96, 13.954], ["Ta", 2.164, 3.978, 14.284], ["N", 2.164, 8.642, 14.481], ["N", 2.164, 11.456, 14.969], ["Ta", 0.721, 7.042, 15.073], ["Ta", 0.721, 9.894, 15.555], ["N", 2.164, 0.911, 15.602], ["Ta", 0.721, 12.745, 16.113], ["N", 2.164, 3.73, 16.31], ["N", 2.164, 6.669, 16.715], ["Ta", 0.721, 2.189, 16.687], ["N", 2.164, 9.56, 17.245], ["Ta", 0.721, 5.035, 17.231], ["Ta", 0.721, 7.958, 17.814], ["N", 2.164, 12.429, 17.787], ["Ta", 0.721, 10.834, 18.349], ["N", 2.164, 1.846, 18.357], ["N", 2.164, 4.744, 18.914], ["Ta", 0.721, 0.251, 18.903], ["N", 2.164, 7.625, 19.472], ["Ta", 0.721, 3.135, 19.468], ["N", 2.164, 10.508, 20.02], ["Ta", 0.721, 6.018, 20.02], ["N", 2.164, 13.387, 20.574], ["Ta", 0.721, 8.905, 20.579], ["N", 2.164, 2.814, 21.132], ["Ta", 0.721, 11.786, 21.13], ["N", 2.164, 5.699, 21.688], ["Ta", 0.721, 1.211, 21.684], ["N", 2.164, 8.583, 22.244], ["Ta", 0.721, 4.096, 22.242], ["N", 2.164, 11.465, 22.797], ["Ta", 0.721, 6.979, 22.798], ["N", 2.164, 0.89, 23.351], ["Ta", 0.721, 9.864, 23.354], ["N", 2.164, 3.774, 23.908], ["Ta", 0.721, 12.746, 23.907], ["N", 2.164, 6.659, 24.464], ["Ta", 0.721, 2.171, 24.464]], "upper_crystal": {"fills_the_heights_above_A": 24.742, "vectors_A": [[-2.8847, 0.0, 0.0], [0.0, -13.4568, 0.0], [0.0, 2.8836, 0.5549]], "atoms_A": [["Ta", 3.606, 5.056, 17.25], ["N", 2.164, 4.736, 18.915]]}}, "notes_on_the_results": {"doubts": ["Few or none of the search's random starts led straight to this form, so a lower one may well exist.", "In r²SCAN, PBEsol and LAK: a crystal has few channels. "]}, "run_times": ["r²SCAN relaxation between two leads, in our DFT code (140 atoms): 308 s on 32 vCPUs (AMD EPYC).", "r²SCAN transmission in our DFT code, in which at least one calculation stopped for want of memory: 148 s on 32 vCPUs (AMD EPYC).", "r²SCAN transmission in our DFT code (268 atoms): 318 s on one H100.", "PBEsol transmission in our DFT code (268 atoms): 323 s on one H100.", "LAK transmission in our DFT code (268 atoms): 330 s on one H100.", "transmission in our DFT code, with no result as it ran out of memory, 2 runs: 41 to 52 s each on one H100.", "PBEsol+SOC transmission in our DFT code, in which at least one calculation stopped for want of memory, 2 runs: 4 to 5 s each on 32 vCPUs (AMD EPYC)."]}